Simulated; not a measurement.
{"formula": "C12H11ClN2O", "space_group": "P2_1", "property": "band gap under pressure", "method": {"name": "r²SCAN+rVV10, from cells of slightly less and more volume with the shape and atoms relaxed, at 0 K", "program": "dft", "known_error": "In our tests of r²SCAN on nine mostly stiff crystals without moments, the gap's dE/d ln V was on average 1.0 eV from the measured one and its dE/dP 7 meV per GPa, though a soft crystal's error per GPa can be many times that."}, "notes": ["Its molecules, chains or layers are only weakly bound to one another, so the modulus, and any slope per GPa, is rough.", "The remaining notes are on the crystal's structure and ground state.", "In a crystal of molecules, the gap in r²SCAN+rVV10 was typically 35 to 45% narrower than by G₀W₀ in our tests."], "caution": "Some of these results are doubtful; see the notes after them.", "values": {"gap_slope_with_pressure_meV_per_GPa": null, "gap_slope_with_log_volume_eV": null, "least_direct_gap_slope_with_log_volume_eV": null, "hydrostatic_bulk_modulus_GPa": 9.0}, "structure": {"cell": {"a": 6.887, "b": 6.885, "c": 11.138, "beta": 97.41}, "sites": [["C", "2a", 0.0323, -0.001, 0.1711], ["C", "2a", 0.0094, 0.7007, 0.8521], ["C", "2a", 0.065, 0.3401, 0.3977], ["C", "2a", 0.1472, 0.3495, 0.1813], ["C", "2a", 0.1107, 0.373, 0.5212], ["C", "2a", 0.197, 0.3825, 0.3161], ["C", "2a", 0.2305, 0.9308, 0.2238], ["C", "2a", 0.1915, 0.7519, 0.9059], ["C", "2a", 0.2901, 0.4546, 0.5661], ["C", "2a", 0.3776, 0.4611, 0.3645], ["C", "2a", 0.3381, 0.6062, 0.9347], ["C", "2a", 0.424, 0.5, 0.4873], ["H", "2a", 0.0063, 0.3339, 0.5821], ["H", "2a", 0.0766, 0.7794, 0.6365], ["H", "2a", 0.1008, 0.4879, 0.138], ["H", "2a", 0.2277, 0.7751, 0.2394], ["H", "2a", 0.2801, 0.305, 0.1444], ["H", "2a", 0.2314, 0.9013, 0.9279], ["H", "2a", 0.279, 1.0036, 0.3094], ["H", "2a", 0.3377, 0.9632, 0.1621], ["H", "2a", 0.3275, 0.4807, 0.6623], ["H", "2a", 0.3739, 0.3101, 0.9367], ["H", "2a", 0.4351, 1.064, 0.4811], ["O", "2a", 0.4886, 0.1317, 0.0189], ["N", "2a", 0.1001, 0.3638, 0.8568], ["N", "2a", 0.2778, 0.4207, 0.9057], ["Cl", "2a", 0.4466, 1.0125, 0.7298]], "relaxed_in": "r²SCAN+rVV10", "starting_structure": "a measured one from the Crystallography Open Database"}, "ground_state": {"method": "r²SCAN+rVV10", "program": "dft", "energy_above_hull_meV_per_atom": 252, "band_gap_eV": 3.32, "magnetic_order": "none"}, "notes_on_the_results": {"notes": ["With 2% less and more volume (steps of 0.02 in ln V), and the shape and atoms relaxed, the pressure changes by +0.19 and −0.17 GPa, which is a bulk modulus of 9.0 GPa. Each 1% of volume changes a by 0.63%, b by 0.51% and c by −0.05%, and the angles too.", "The r²SCAN+rVV10 gap changes by −28 meV when squeezed and by +2 meV when stretched. Those make no single slope. The squeezed side alone gives a dE/d ln V of 1.39 eV and the stretched side 0.10, and neither counts as a result.", "The least direct gap changes by −8 meV when squeezed and by −18 meV when stretched. Those make no single slope. The squeezed side alone gives a dE/d ln V of 0.40 eV and the stretched side −0.88, and neither counts as a result.", "The remaining notes are on the crystal's structure and ground state.", "The crystal's relaxation moved far from the starting structure.", "Its volume ends 8% smaller than in the measured structure from which it began. The calculation leaves out thermal and zero-point expansion."]}, "run_times": {"this_property": ["r²SCAN+rVV10 relaxation in a fixed cell, 9 runs (54 atoms, 90 k-points): from 37 s (1 step) to 4.2 min (12 steps) on 16 vCPUs (Intel Xeon), summing to 21 min.", "r²SCAN+rVV10 single point with band energies, 3 runs (54 atoms, 18 k-points, bands at 40 k-points): 18 to 27 s each on 16 vCPUs (Intel Xeon), summing to 72 s.", "Together these used 6.0 vCPU-hours."]}}